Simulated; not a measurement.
{"formula": "Ca2CuZn2As3", "space_group": "P6_3/mmc", "property": "spin–orbit splittings at the band edges", "method": {"name": "r²SCAN with spin–orbit coupling", "program": "dft", "known_error": "In our tests on 11 semiconductors with no atom heavier than tellurium, r²SCAN's split-off energies were typically 5% under the measured ones (in Carrier and Wei, arXiv:cond-mat/0403409), while its gaps are usually too narrow, and its spin splittings have had only one test against measurement (Sakano et al., arXiv:1205.3005)."}, "notes": ["The bands, and so the gap, were made self-consistent with spin–orbit coupling, with no atom moved.", "The crystal has an inversion, which with time reversal keeps every level twofold, so no band's spins are split."], "caution": "The crystal's structure or ground state is in some doubt; see the notes after the results.", "structure": {"cell": {"a": 4.153, "c": 21.88}, "sites": [["Ca", "4e", 0, 0, 0.1595], ["Cu", "2c", "1/3", "2/3", 0.25], ["Zn", "4f", "1/3", "2/3", 0.542], ["As", "2d", "1/3", "2/3", 0.75], ["As", "4f", "1/3", "2/3", 0.0766]], "relaxed_in": "r²SCAN", "starting_structure": "a calculated one, made by putting other elements into a structure from the Materials Project or the Crystallography Open Database and relaxing it with the learned potential PET-OMat"}, "values": {"r²SCAN_gap_without_the_coupling_eV": 0.37, "r²SCAN_gap_with_the_coupling_eV": 0.32, "valence_top_at": "Γ", "conduction_bottom_at": "Γ", "valence_spin_splitting_meV": 0, "valence_spin_splitting_coefficient_α_eV_Å": 0, "conduction_spin_splitting_meV": 0, "conduction_spin_splitting_coefficient_α_eV_Å": 0}, "ground_state": {"method": "r²SCAN", "program": "dft", "energy_above_hull_meV_per_atom": 0, "magnetic_order": "none"}, "notes_on_the_results": {"notes": ["Without the coupling, neither edge is a threefold level that lies clear of the other bands, so no split-off energy is given.", "The remaining notes are on the crystal's structure and ground state.", "In r²SCAN, a gap as narrow as this crystal's is often half the real one, or less."]}, "run_times": {"this_property": ["r²SCAN+SOC single point with band energies (16 atoms, 98 k-points, with a search for the band edges over many further k-points): 25 s on 16 vCPUs (AMD EPYC)."]}}